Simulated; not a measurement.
{"formula": "Gd", "space_group": "Cmme", "property": "optical response and colour of a metal", "method": {"name": "r²SCAN", "program": "dft", "known_error": "In our tests on 21 metals, its reflectance near 633 nm missed the measured one by 4 percentage points in the median, but by 19 to 28 in copper, TiN and AuAl₂, and in an earlier test by 38 in VN."}, "notes": ["The spectrum is that of independent particles, without local fields or spin–orbit coupling. The free electrons' damping isn't calculated, but taken as 0.1 eV. The transitions between bands are smeared by 0.1 eV, and their lifetimes, which would smooth peaks and dips, are left out.", "A reflectance is a flat surface's at normal incidence, and the colour is that of its mirror reflection in daylight. They and ε are means over polarisations. The film is free-standing and has that mean ε, and the sunlight is AM1.5G. The sphere is far smaller than the wavelength, and a value for a range is a mean over photon energy.", "These are the figures of the magnetic order that is given, and can change much with that order. The plasma energy and colour can be far off if the moments are false. r²SCAN misplaces the f levels of Gd, so the transitions from or to them are unreliable.", "The lowest plasmon is taken as the first energy at which ε₁ rises through zero with an ε₂ under 2, or under 5 if that zero is sharp. The strongest peak of energy loss can lie far higher. Over 8 eV ε₁ often grazes zero, so the plasmon can be many eV wide, and another zero could have counted. Its energy hasn't been tested against measurement.", "The remaining notes are on the crystal's structure and ground state.", "r²SCAN can choose the wrong magnetic order in a metal."], "structure": {"cell": {"a": 3.778, "b": 6.05, "c": 5.962}, "sites": [["Gd", "4g", 0, 0.25, 0.2442]], "relaxed_in": "r²SCAN", "starting_structure": "a calculated one from the Materials Project"}, "values": {"unscreened_plasma_energy_of_free_electrons_eV": 2.48, "least_unscreened_plasma_energy_over_polarisations_eV": 1.72, "polarisation_of_plasmon_and_onset": "along a", "lowest_plasmon_eV": 11.99, "interband_onset_eV": null, "reflectance_percent": {"450 nm": 48, "550 nm": 54, "633 nm": 57, "650 nm": 57}, "permittivity_at_633_nm": {"ε1": -4.9, "ε2": 16}, "interband_ε2": {"0.5 eV": 51, "0.75 eV": 49, "1 eV": 37, "1.25 eV": 28, "1.5 eV": 20, "2 eV": 15, "3 eV": 8.0, "5 eV": 5.0}, "plasmonic_quality_−ε1/ε2_at_633_nm": 0.31, "colour_CIELAB": {"L*": 78, "a*": 1, "b*": 6, "C*": 6}, "sunlight_absorbed_by_an_opaque_piece_percent": 43, "daylight_through_a_10_nm_film_percent": 34, "width_of_hyperbolic_range_eV": 0.0, "absorption_of_a_small_sphere_in_water_um2_per_um3": {"400 to 700 nm": 24, "700 to 1350 nm": 6.2}, "mean_interband_ε2_from_800_to_2500_nm": 37}, "ground_state": {"method": "r²SCAN", "program": "dft", "energy_above_hull_meV_per_atom": 96, "magnetic_order": "antiferromagnetic"}, "notes_on_the_results": {"notes": ["The free electrons' plasma energy is 2.48 eV (3.1 along a, 2.4 along b and 1.7 along c). The plasmon is given for light polarised along a, where the crystal conducts best. That polarisation's ε₁ first rises through zero at 0.43 eV, but with an ε₂ of 71 that is too damped to count as a plasmon. The lowest zero that is sharp, or has little loss, is the plasmon at 11.99 eV.", "Up to 8 eV, the mean ε₂ of the transitions between bands has local peaks of 57 at 0.6 eV and 2.8 at 7.4 eV. For light polarised along a, the ε₂ of the transitions between bands is already over 1 at 0.3 eV, the lowest energy that is looked at, so no onset is given. A clear window, in which it stays under 1 just above the plasmon, is looked for only where the plasmon lies under 5 eV.", "At 633 nm, depending on the polarisation, it reflects 58% along a, 52% along b and 59% along c, a contrast of 7 points.", "The absorption of a small sphere of it in water has no strong, clear peak between 0.5 and 5 eV, but rises to 77 μm² per μm³ by 5 eV. The sphere's plasmon needs ε₁ near −3.5 and a small ε₂.", "From 0.57 eV to 1.11 eV, ε₁ is negative for one polarisation and positive for another, and that is the widest of several such stretches. But to count as hyperbolic it has to be larger in size than ε₂ in both, and no such range is 0.05 eV wide. Within that stretch it comes nearest at 0.84 eV, where ε is −16 + 46i along a, 10 + 35i along b and 5.2 + 49i along c.", "The remaining notes are on the crystal's structure and ground state.", "The crystal's relaxation began in space group Im-3m with 1 atom in the primitive cell, and didn't keep that symmetry.", "Another structure of this formula, a measured one (COD 9010991) in space group P6_3/mmc, lies 96 meV per atom below the crystal."]}, "run_times": {"this_property": ["r²SCAN single point with independent-particle optics (4 atoms, 1,536 k-points, 768-point k-mesh for the optics, 122 bands, k·p interpolation between the k-points, spin-polarised): 2.5 min on 16 vCPUs (Intel Xeon)."]}}